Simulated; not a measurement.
{"formula": "Hf2AuC", "space_group": "P6_3/mmc", "property": "Bader charges", "method": {"name": "r²SCAN, with Bader's analysis of the density", "program": "our DFT code", "known_error": "In our tests on over 100 crystals, our DFT code's and VASP's mean charges of an element differed by 0.01 e in the median, and by about 0.3 e at most, in perchlorates, where our DFT code's match a calculation with all the electrons."}, "notes": ["A Bader charge is not an oxidation state: in a salt it's usually smaller, and in an alloy it also counts how the atoms share the space.", "Our own script averages the atoms' charges, and gives any maximum of the density on a bond between two like atoms of a non-metal or metalloid to those atoms.", "Electrons between the atoms, as in an electride, count as an atom's unless the density has a maximum there.", "The values leave out spin–orbit coupling."], "caution": "The crystal's structure or ground state is in some doubt; see the notes after the results.", "values": {"mean_charges_e": {"Hf": 1.8, "Au": -1.38, "C": -2.23}, "mean_basin_volumes_Å3": {"Hf": 13.0, "Au": 25.6, "C": 14.0}}, "structure": {"cell": {"a": 3.281, "c": 14.05}, "sites": [["Hf", "4f", "1/3", "2/3", 0.5912], ["Au", "2c", "1/3", "2/3", 0.25], ["C", "2a", 0, 0, 0]], "relaxed_in": "r²SCAN", "starting_structure": "a calculated one, made by putting other elements into a structure from the Materials Project or the Crystallography Open Database and relaxing it with the learned potential PET-OMat"}, "ground_state": {"method": "r²SCAN", "program": "our DFT code", "energy_above_hull_meV_per_atom": 66, "magnetic_order": "none"}, "notes_on_the_results": {"notes": ["The remaining notes are on the crystal's structure and ground state.", "Another structure of this formula, one from OQMD in space group Cmcm, lies 61 meV per atom below the crystal."]}, "run_times": {"this_property": ["Our DFT code, r²SCAN single point with Bader charges (8 atoms, 900 k-points): 46 s on 4 vCPUs (Intel Xeon)."]}}